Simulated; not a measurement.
{"formula": "CsAgCdCl4", "space_group": "P2_1/m", "property": "refractive index and optical absorption", "method": {"name": "r²SCAN+rVV10 by independent particles, moved to HSE06's gap, without excitons, local fields, phonons or spin–orbit coupling", "program": "dft", "known_error": "In our tests on 54 crystals with direct gaps over 1.2 eV, it missed the refractive index measured below the gap by 3% on average, while Abbe numbers were about a quarter too high, and absorption near the edge was often only half the measured."}, "notes": ["The onsets share the error of HSE06's gap. In our tests on 80 compounds of Cu or Ag, HSE06 missed the measured gap by 0.35 eV on average, and was usually too narrow.", "The remaining notes are on the crystal's structure and ground state.", "r²SCAN+rVV10 puts Cu's and Ag's filled d levels too high, so such a compound's gap is typically 1 to 2 eV too narrow, and can close."], "structure": {"cell": {"a": 6.381, "b": 7.131, "c": 9.326, "beta": 106.02}, "sites": [["Cs", "2e", 0.2457, 0.25, 0.0583], ["Ag", "2e", 0.1447, 0.25, 0.5124], ["Cd", "2e", 0.7721, 0.25, 0.6649], ["Cl", "2e", 0.4952, 0.25, 0.4272], ["Cl", "2e", 0.6683, 0.25, 0.8993], ["Cl", "4f", 0.0619, -0.0025, 0.7079]], "relaxed_in": "r²SCAN+rVV10", "starting_structure": "a calculated one from the Alexandria database"}, "values": {"refractive_index_at_long_wavelengths": 1.76, "electronic_permittivity": 3.08, "refractive_index_at_589_nm": 1.79, "refractive_index_at_589_nm_by_polarisation": {"along b": 1.77, "perpendicular to the bc plane": 1.78, "along c": 1.81}, "birefringence_at_long_wavelengths": 0.039, "birefringence_at_589_nm": 0.04, "abbe_number": 37, "onset_of_direct_absorption_at_1_per_μm_eV": 4.51, "onset_above_band_gap_eV": 0.67, "onset_of_direct_absorption_at_10_per_μm_eV": 5.58, "direct_absorption_at_589_nm_per_μm": 0, "efficiency_of_an_ideal_solar_cell_0.5_μm_thick_by_direct_absorption_percent": 0.0}, "ground_state": {"method": "r²SCAN+rVV10", "program": "dft", "energy_above_hull_meV_per_atom": 82, "magnetic_order": "none"}, "notes_on_the_results": {"notes": ["Every transition is moved up by 1.00 eV, which makes the least direct gap 3.87 eV, as in HSE06. The band gap in HSE06 is 3.84 eV, and without phonons nothing is absorbed between the two.", "The transition across r²SCAN+rVV10's least direct gap, at Γ, is forbidden or nearly so: its Kane energy 2|p|²/m is under 0.01 eV. The first transition at that point whose mean Kane energy is 1 eV or more lies 0.78 eV higher.", "Direct absorption that is under 1 per μm, but can still matter in a thick piece, begins at the least direct gap of 3.87 eV.", "Some polarisation reaches 1 per μm at 4.40 eV, and at 4.88 eV all of them do, a spread of 0.48 eV. The first polarisation lies at 3° from a and the last nearly perpendicular to the ab plane, 85° apart.", "Up to 11 eV, the mean ε₂, smoothed by 0.1 eV, has a peak of 4.3 at 8.9 eV."]}, "run_times": {"this_property": ["HSE06 single point with band energies (14 atoms, 24 k-points, bands at 5 k-points): 36 s on 16 vCPUs (Intel Xeon).", "r²SCAN+rVV10 single point with independent-particle optics (14 atoms, 48 k-points, 24-point k-mesh for the optics, 148 bands, k·p interpolation between the k-points): 1.8 min on 4 vCPUs (Intel Xeon).", "r²SCAN+rVV10 single point with independent-particle optics (14 atoms, 48 k-points, 1 k-point for the optics, 31 empty bands): 31 s on 4 vCPUs (AMD EPYC).", "Together these used 19 vCPU-minutes."]}}